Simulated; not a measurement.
{"formula": "MgMnAu6", "space_group": "C2/m", "property": "Mössbauer parameters", "of": {"nucleus": "197Au"}, "method": {"name": "r²SCAN", "program": "dft", "known_error": "Those of linear gold(I) were 11 to 38% too small, and those of square-planar gold(III) up to 1.9 mm/s off, most of all where the measured one is near zero. These runs use the DFT code's usual PAW data, as the ground state did."}, "notes": ["The hyperfine field rests on the calculated magnetic order, leaves out its orbital and dipolar parts, which can be as large, and isn't given as a value. It has hardly been tested at this nucleus, and may be several times off.", "Spin–orbit coupling is left out, which can move the gradients at and beside Au. In our tests it moved some heavy elements' by next to nothing, and Bi's in Bi₂Se₃ by over half.", "The gradients are those of the magnetic state, whose order, uneven filling of the orbitals or slight distortion can give a site a gradient or an asymmetry that the structure's symmetry forbids.", "The remaining notes are on the crystal's structure and ground state.", "r²SCAN can give a metal moments that are too large, or that the real one lacks, and can choose the wrong order."], "caution": "Some of these results are doubtful; see the notes after them.", "values": {"sites": {"Au1": {"isomer_shift_mm_per_s": null, "quadrupole_splitting_mm_per_s": 0.39, "Vzz_1e21_V_per_m2": 3.6, "asymmetry": 0.26, "Vzz_axis": "at 85° to its shortest bond (to Au)", "contact_hyperfine_field_T": null}, "Au2": {"isomer_shift_mm_per_s": null, "quadrupole_splitting_mm_per_s": 0.33, "Vzz_1e21_V_per_m2": 3.15, "asymmetry": 0.03, "Vzz_axis": "at 80° to its shortest bond (to Au)", "contact_hyperfine_field_T": null}, "Au3": {"isomer_shift_mm_per_s": null, "quadrupole_splitting_mm_per_s": -1.12, "Vzz_1e21_V_per_m2": -10.5, "asymmetry": 0.05, "Vzz_axis": "at 90° to its shortest bond (to Mn)", "contact_hyperfine_field_T": null}}}, "structure": {"cell": {"a": 9.204, "b": 4.069, "c": 8.168, "beta": 116.36}, "sites": [["Mg", "2a", 0, 0, 0], ["Mn", "2c", 0, 0, 0.5], ["Au", "4i", 0.2501, 0, 0.8734], ["Au", "4i", 0.2509, 0, 0.377], ["Au", "4i", 0.4985, 0, 0.2503]], "relaxed_in": "r²SCAN", "starting_structure": "a calculated one from the Alexandria database"}, "ground_state": {"method": "r²SCAN", "program": "dft", "energy_above_hull_meV_per_atom": 12, "magnetic_order": "antiferromagnetic"}, "notes_on_the_results": {"notes": ["The parameters are for atoms at rest. Velocities are for the γ ray of 77.3 keV. The splitting has the sign of eQVzz, for the ground level's tabulated quadrupole moment Q of +547 mb (Stone, IAEA, INDC(NDS)-0833, 2021). A site's number counts its element's sites in the structure's order.", "At Au1 the isomer shift comes out as +1.13 mm/s.", "At Au1, a coarser mesh of k-points changes the quadrupole splitting by 0.04 mm/s.", "At Au1 the calculation gives a contact hyperfine field of size 24.2 T.", "At Au2 the isomer shift comes out as +1.04 mm/s.", "At Au2, a coarser mesh of k-points changes the quadrupole splitting by 0.04 mm/s.", "At Au2 the calculation gives a contact hyperfine field of size 66.7 T.", "At Au3 the isomer shift comes out as +1.23 mm/s.", "At Au3 the calculation gives a contact hyperfine field of size 49.3 T.", "By Löwdin's projections in the DFT code, Au1's d orbitals hold 9.78 electrons, and dxy + dx²−y² − (dxz + dyz)/2 − dz² is −0.01, with z along the axis of Vzz; Au2's d orbitals hold 9.75 electrons, and dxy + dx²−y² − (dxz + dyz)/2 − dz² is −0.01, with z along the axis of Vzz; Au3's d orbitals hold 9.78 electrons, and dxy + dx²−y² − (dxz + dyz)/2 − dz² is 0.00, with z along the axis of Vzz. These counts move charge from anions to cations, so they compare only between sites with like neighbours, and to about 0.03 electron. A positive imbalance makes Vzz more positive, but uneven p orbitals, which aren't counted, often outweigh it.", "The isomer shift is against a source in Pt, from the density at the nucleus by a straight line that is fitted to the measured shifts of 12 sites. It misses those by nearly a fifth of their range, so the shift isn't given as a value."]}, "run_times": {"this_property": ["r²SCAN single point with electric field gradients (16 atoms, 768 k-points, spin-polarised): 79 s on 16 vCPUs (Intel Xeon).", "r²SCAN single point with electric field gradients on a coarser k-mesh as a check (16 atoms, 400 k-points, spin-polarised): 43 s on 16 vCPUs (Intel Xeon).", "r²SCAN single point (16 atoms, 384 k-points, spin-polarised): 69 s on 16 vCPUs (AMD EPYC).", "Together these used 51 vCPU-minutes."]}}